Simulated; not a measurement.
{"formula": "Ba6As2PS", "space_group": "P2_1/c", "property": "orbital make-up of the electronic states", "method": {"name": "r²SCAN+rVV10, with Löwdin's projections of the states", "program": "our DFT code", "known_error": "In our tests on 61 crystals, our DFT code and VASP agreed within 0.05 eV on a centre and 1 point on a share nine times in ten, but another choice of orbitals often changes a share by 10 to 60% of itself, and typically moves a centre by 0.1 eV, or by 0.3 for an early metal's d and 0.7 for a metal's p."}, "notes": ["Our DFT code projects the states on free atoms' orbitals, made orthogonal by Löwdin's method, and our own script averages over energy, so counts and shares are approximate.", "A shell's centre is the mean energy of the middle 80% of its filled states, over all its element's atoms, and its marks are the means around their 10% and 90% points. Its count includes its share of the bonds, so a formally empty shell has one too.", "Energies are from the Fermi level, and states are counted down to −17 eV. A shell may have gaps between its marks, so its centre is a mean and needn't be a level. Weight in a distant band can pull a mark far out, and the centre too.", "Densities of states are of both spins, and are converged to about 5%, except beside narrow peaks and in dips. Those at the Fermi level are averaged over about 0.1 eV, so beside a steep edge they take in its tail.", "The rest of the states lies in shells that aren't named, such as most elements' outer s, or in no orbital, as between the atoms. Most metals' empty p shells aren't projected on, so their neighbours' counts and shares take in part of that weight.", "The empty d shell of Ba is projected on for the shares, and not for the counts.", "The d shell of Ba is wide enough to take in part of the neighbours' states, so its weight at the Fermi level can be too high.", "These states are calculated without spin–orbit coupling, which would split Ba 5p."], "caution": "The crystal's structure or ground state is in some doubt; see the notes after the results.", "values": {"filled_shells": {"Ba 5p": {"electrons_per_atom": 6.0, "centre_eV": -14.29, "lower_mark_eV": -14.7, "upper_mark_eV": -13.9}, "As 4s": {"electrons_per_atom": 1.8, "centre_eV": -9.92, "lower_mark_eV": -10.6, "upper_mark_eV": -9.8}, "As 4p": {"electrons_per_atom": 4.9, "centre_eV": -1.94, "lower_mark_eV": -2.5, "upper_mark_eV": -1.5}, "P 3p": {"electrons_per_atom": 5.0, "centre_eV": -1.96, "lower_mark_eV": -3.2, "upper_mark_eV": -1.5}, "S 3p": {"electrons_per_atom": 5.5, "centre_eV": -3.8, "lower_mark_eV": -3.9, "upper_mark_eV": -3.2}}, "states_at_the_fermi_level_per_eV_per_atom": 0.33, "mean_states_per_eV_per_atom_in_ranges_from_the_fermi_level": {"−1.5 to 0 eV": 0.13, "−0.3 to 0 eV": 0.26, "0 to 0.3 eV": 0.42, "0 to 1.5 eV": 0.82}, "shares_at_the_fermi_level_percent": {"Ba 5d": 69, "As 4p": 5, "P 3p": 3, "S 3p": 1, "As 4s": 1, "the rest": 21}, "states_at_the_fermi_level_per_eV_per_atom_of_its_element": {"Ba 5d": 0.38, "As 4s": 0.012, "As 4p": 0.087, "P 3p": 0.086, "S 3p": 0.045}}, "structure": {"cell": {"a": 7.742, "b": 8.682, "c": 13.727, "beta": 123.59}, "sites": [["Ba", "4e", 0.0989, 0.0603, 0.25], ["Ba", "4e", 0.2543, 0.69, 0.0752], ["Ba", "4e", 0.3974, 0.1857, 0.0759], ["As", "4e", 0.2975, 0.0986, 0.75], ["P", "2a", 0, 0, 0], ["S", "2d", 0.5, 0, 0.5]], "relaxed_in": "r²SCAN+rVV10", "starting_structure": "a calculated one from the Alexandria database"}, "ground_state": {"method": "r²SCAN+rVV10", "program": "our DFT code", "energy_above_hull_meV_per_atom": 90, "magnetic_order": "ferromagnetic", "kind_of_order_is_decided_in_this_method": false}, "notes_on_the_results": {"notes": ["Within 1.5 eV of the Fermi level the density of states, per eV and atom and averaged over about 0.1 eV, is highest (1.39) at +0.70 eV. It stays above half of that from +0.48 to +1.28 eV. Unaveraged, it is under 0.002, as in a gap or a very light band, from about −1.33 to −0.78 eV.", "The remaining notes are on the crystal's structure and ground state.", "The magnetic order is undecided, since a rougher run with opposed spins, which are slight within the atomic spheres, ended near or below parallel spins and wasn't followed up. DFT often gives a metal weak moments that the real one lacks, so this one's may not be real."]}, "run_times": {"this_property": ["Our DFT code, r²SCAN+rVV10 single point with density of states, 2 runs (20 atoms, 60 k-points, 432-point k-mesh for the density of states, spin-polarised): 6.8 to 7.8 min each on 16 vCPUs (AMD EPYC).", "Of these, the runs added for the analysis of the shells (methods run: r²SCAN+rVV10) used 2.1 vCPU-hours.", "Of these, the runs added for the analysis of the Fermi level (methods run: r²SCAN+rVV10) used 1.8 vCPU-hours.", "A calculation may also rest on runs that weren't added for it."]}}